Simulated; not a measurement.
{"formula": "C11H8AuCl2N", "space_group": "Cc", "property": "relaxed structure and formation energy", "method": {"name": "r²SCAN+rVV10", "program": "dft", "known_error": "On molecular and organic crystals with hydrogen in our tests, none with a Hubbard U, it put 14 formation energies 0.1 eV per atom below their measured enthalpies, and made volumes 5% too small, on average. Its competing phases and elements may have used any of our builds. Put on one zero, their energies agreed within 0.13 meV per atom in nine of ten, but about one magnetic run in fifty ended in another state."}, "notes": ["The values with spin–orbit coupling rest on a further run, with no atom moved. All the others leave it out.", "The hull is built from a list of measured and predicted phases of these elements, in the same method. Most of those were relaxed by a learned potential and then loosely by DFT, which in a few left the potential's cell as it was.", "In our tests the cohesive energies of 22 transition metals missed by 0.4 eV per atom on average, and a compound carries its elements' errors in proportion.", "The formation energy leaves out zero-point energy, which matters with so much hydrogen.", "The cohesive energy is relative to free atoms, and not to free molecules.", "An organic compound can lie far above the hull and still keep, since its bonds change only over high barriers.", "The groups are judged by their atoms' distances, and leave out bonds to metals.", "A label such as H1 counts that element's sites, in the structure's order.", "The formation energy is relative to N₂ molecules, H₂ molecules, fcc Au, graphite and Cl₂ molecules.", "Our list of phases has no other structure of this formula, so none was compared.", "In a crystal of molecules, the gap in r²SCAN+rVV10 was typically 35 to 45% narrower than by G₀W₀ in our tests."], "values": {"formation_energy_eV_per_atom": -0.053, "energy_above_hull_meV_per_atom": 229, "cohesive_energy_eV_per_atom": 5.04, "band_gap_eV": 2.69, "gap_is_direct": true, "least_direct_gap_eV": 2.69, "density_g_per_cm3": 2.71, "volume_Å3_per_atom": 11.23, "magnetic_order": "none", "formation_energy_with_spin_orbit_eV_per_atom": -0.056, "band_gap_with_spin_orbit_eV": 2.7, "least_direct_gap_with_spin_orbit_eV": 2.7, "covalent_groups_of_non_metals_per_formula_unit": {"C11H8N": 1}, "dimensions_of_bonding": 0, "is_polar": true, "nearest_neighbours_Å": {"H–C": 1.08, "N–C": 1.34, "C–C": 1.38, "Au–C": 2.02, "Au–Cl": 2.29}, "neighbours": {"N": "2 C at 1.34 and 1.36 Å (121° apart) and 1 Au at 2.05 Å", "H1, H2, H3, H4, H5, H6, H7 and H8": "1 C at 1.08 to 1.09 Å", "Au": "1 C at 2.02 Å, 1 N at 2.05 Å and 2 Cl at 2.29 and 2.39 Å [AuCNCl₂ square, angles 81 to 95°]", "C1, C3, C4, C5, C7, C8 and C11": "1 H at 1.08 to 1.09 Å and 2 C at 1.38 to 1.40 Å (C–C–C 119 to 121°)", "C2": "1 H at 1.08 Å, 1 N at 1.34 Å and 1 C at 1.38 Å (N–C–C 121°)", "C6": "3 C (1 at 1.40, 1 at 1.41 and 1 at 1.45 Å)", "C9": "1 N at 1.36 Å and 2 C at 1.39 and 1.45 Å", "C10": "2 C at 1.38 and 1.41 Å (121° apart) and 1 Au at 2.02 Å", "Cl1 and Cl2": "1 Au at 2.29 to 2.39 Å"}, "shortest_distances_of_other_pairs_Å": {"Au–Au": 3.69}, "lowest_mixture_of_other_formulas": [{"formula": "C", "share_of_atoms": 0.446}, {"formula": "NH4(HCl)3Cl", "space_group": "R3c", "share_of_atoms": 0.174, "formation_energy_eV_per_atom": -0.674, "structure_is_by_analogy": true}, {"formula": "NH4Cl", "space_group": "P-43m", "share_of_atoms": 0.174, "formation_energy_eV_per_atom": -0.706, "structure_is_from": "the Materials Project"}, {"formula": "CH4", "space_group": "I-43m", "share_of_atoms": 0.163, "formation_energy_eV_per_atom": -0.258, "structure_is_from": "the Materials Project"}, {"formula": "Au", "share_of_atoms": 0.043}], "energy_above_that_mixture_meV_per_atom": 229}, "measured": ["Measured at an unlisted temperature: a = 13.938 Å, b = 10.080 Å, c = 7.843 Å and β = 94.94° (Fan et al., Dalton Transactions, 2003; COD 7012985). The relaxed volume is 5.9% smaller. In the measured cell, the relaxed fractional coordinates put every atom but H within 0.15 Å of its measured place, and every H within 0.29 Å. A measured place of H is often rough, above all where it was found with X-rays, which hardly see H and put it too near the atom that it is bonded to. One Au atom's nearest C in the measured crystal lies at 1.95 Å, and in the relaxed one those two lie 2.02 Å apart. Either the calculation or the measurement may be at fault, since published coordinates are often much less sure than the cell.", "Measured: volume 11.93 Å³/atom (293 K, diffraction)."], "structure": {"cell": {"a": 14.044, "b": 10.048, "c": 7.336, "beta": 93.78}, "sites": [["N", "4a", 0.0028, 0.1747, 0.0056], ["H", "4a", 0.0571, 0.4915, 0.9242], ["H", "4a", 0.1219, 0.2595, 0.9064], ["H", "4a", 0.1659, 0.4264, 0.2532], ["H", "4a", 0.2373, 0.3532, 0.6981], ["H", "4a", 0.2541, 0.2207, 0.1923], ["H", "4a", 0.3031, 0.1739, 0.6266], ["H", "4a", 0.3932, 0.0222, 0.0353], ["H", "4a", 0.4164, 0.2334, 0.0791], ["Au", "4a", 0.0486, 0.0178, 0.4856], ["C", "4a", 0.0154, 0.4075, 0.9652], ["C", "4a", 0.0524, 0.2803, 0.9551], ["C", "4a", 0.2364, 0.4333, 0.2026], ["C", "4a", 0.2766, 0.4435, 0.673], ["C", "4a", 0.286, 0.317, 0.1683], ["C", "4a", 0.368, 0.4358, 0.6091], ["C", "4a", 0.3744, 0.1856, 0.581], ["C", "4a", 0.3774, 0.3236, 0.1048], ["C", "4a", 0.4142, 0.3117, 0.5682], ["C", "4a", 0.4183, 0.4466, 0.0769], ["C", "4a", 0.4252, 0.0756, 0.5289], ["Cl", "4a", 0.0864, 0.2387, 0.4648], ["Cl", "4a", 0.1989, 0.039, 0.8701]], "relaxed_in": "r²SCAN+rVV10", "before_relaxation": {"source": "a measured one from the Crystallography Open Database", "space_group": "Cc", "cell": {"a": 13.938, "b": 10.08, "c": 7.843, "beta": 94.94}, "sites": [["N", "4a", 0, 0.1703, 0], ["H", "4a", 0.0478, 0.4728, 0.9304], ["H", "4a", 0.1033, 0.2611, 0.8931], ["H", "4a", 0.1848, 0.421, 0.2561], ["H", "4a", 0.2463, 0.3713, 0.7023], ["H", "4a", 0.263, 0.2332, 0.1889], ["H", "4a", 0.3187, 0.1776, 0.6279], ["H", "4a", 0.4001, 0.0049, 0.0416], ["H", "4a", 0.4068, 0.2422, 0.0791], ["Au", "4a", 0.0447, 0.0204, 0.4763], ["C", "4a", 0.0123, 0.4005, 0.9634], ["C", "4a", 0.0465, 0.274, 0.9451], ["C", "4a", 0.243, 0.428, 0.2072], ["C", "4a", 0.2782, 0.4487, 0.6759], ["C", "4a", 0.2904, 0.3154, 0.1694], ["C", "4a", 0.3673, 0.4477, 0.6], ["C", "4a", 0.3772, 0.1884, 0.581], ["C", "4a", 0.3767, 0.3214, 0.1037], ["C", "4a", 0.4142, 0.3157, 0.5634], ["C", "4a", 0.423, 0.4396, 0.0709], ["C", "4a", 0.4252, 0.0799, 0.5309], ["Cl", "4a", 0.0809, 0.2404, 0.4572], ["Cl", "4a", 0.1892, 0.0342, 0.8562]]}}, "notes_on_the_results": {"notes": ["DFT reaches this structure both by itself and after a learned potential has taken the relaxation's first steps. No distortion of lower symmetry was looked for, except any that an order of spins or orbitals brings, so the crystal may be unstable against one.", "Its volume ends 6% smaller and its cell's c ends 6% shorter than in the measured structure from which it began. The calculation leaves out thermal and zero-point expansion.", "The strongest bonds, judged by their lengths, form separate AuC₁₁NH₈Cl₂ groups, and the shortest contact between those is H–H at 2.17 Å. Between atoms other than H it is N–C at 3.33 Å.", "No moments survive from a start with parallel spins.", "The band gap is direct, at a point near k = (0.74, 0, −0.24). The conduction bands are as low at the zone-boundary point k = (1, 0, 0), to within 0.01 eV. Here k is in the reciprocal axes of the conventional cell."]}, "run_times": {"relaxation_and_ground_state": ["The learned potential PET-MAD, first guess at the structure, which DFT may not use (46 atoms): 63 s on 4 vCPUs (AMD EPYC).", "r²SCAN+rVV10 single point, 2 runs (46 atoms, 24 k-points, spin-polarised): 13 to 14 s each on 16 vCPUs (AMD EPYC).", "r²SCAN+rVV10 single point (46 atoms, 12 k-points): 24 s on 4 vCPUs (Intel Xeon).", "r²SCAN+rVV10 relaxation, 5 runs (46 atoms): from 7 s (12 k-points, 2 steps) to 35 s (24 k-points, 11 steps) on 16 vCPUs, summing to 93 s.", "r²SCAN+rVV10 single point with band energies, 3 runs (46 atoms, 24 k-points): from 12 s (bands at 17 k-points) to 18 s (bands at 69 k-points) on 16 vCPUs (AMD EPYC), summing to 47 s.", "r²SCAN+rVV10+SOC single point with band energies (46 atoms, 12 k-points, bands at 14 k-points): 19 s on 16 vCPUs (AMD EPYC).", "Together these used 55 vCPU-minutes."]}}